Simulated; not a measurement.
{"formula": "CdSiP2", "space_group": "I-42d", "property": "the gap in a hybrid made for molecules, with unscreened exchange at long range", "method": {"name": "a long-range corrected hybrid, starting from the crystal as relaxed in r²SCAN", "program": "dft", "settings": {"hybrid": "CAM-B3LYP"}, "run_in": "CAM-B3LYP", "as_run": ["The DFT code calculated the crystal as relaxed in r²SCAN, with no atom moved, in CAM-B3LYP, which has 19% exact exchange at short range and 65% at long range, with parameters fitted to molecules."], "in_general": "CAM-B3LYP (Yanai et al., 2004) and LC-ωPBE (Vydrov and Scuseria, 2006) lack a crystal's screening. Spin–orbit coupling and zero-point motion are left out. Allowing for those, in our tests CAM-B3LYP's gaps were 1 to 3 eV too wide in semiconductors and main-group oxides, and LC-ωPBE's 4 to 5, reaching 5 and 7 with partly filled d shells. CAM-B3LYP was within about 1 eV in alkali halides and alkaline-earth fluorides. The DFT code gives the levels and the moments. Our own scripts find the band edges, taking levels between the k-mesh's points from a like hybrid of shorter range."}, "notes": ["The DFT code calculated the crystal as relaxed in r²SCAN, with no atom moved, in CAM-B3LYP, which has 19% exact exchange at short range and 65% at long range, with parameters fitted to molecules."], "structure": {"cell": {"a": 5.696, "c": 10.476}, "sites": [["Cd", "4a", 0, 0, 0], ["Si", "4b", 0, 0, 0.5], ["P", "8d", 0.2963, 0.25, 0.125]], "relaxed_in": "r²SCAN", "starting_structure": "a calculated one from the Open Quantum Materials Database"}, "values": {"band_gap_by_CAM-B3LYP_in_eV": 4.67}, "notes_on_the_results": {"notes": ["Band gap (CAM-B3LYP): 4.67 eV, direct, at Γ. r²SCAN's own gap is 1.60 eV, and direct."]}, "run_times": {"this_calculation": ["CAM-B3LYP single point (8 atoms, 75 k-points): 25 s on 16 vCPUs (AMD EPYC).", "The DFT code, double-range-separated hybrid single point with band energies (8 atoms, 75 k-points, bands at 3 k-points): 27 s on 16 vCPUs (AMD EPYC).", "Together these used 14 vCPU-minutes."]}}